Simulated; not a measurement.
{"formula": "K5US5", "space_group": "C2/m", "property": "orbital make-up of the electronic states", "method": {"name": "r²SCAN+rVV10, with Löwdin's projections of the states", "program": "our DFT code", "known_error": "In our tests on 61 crystals, our DFT code and VASP agreed within 0.05 eV on a centre and 1 point on a share nine times in ten, but another choice of orbitals often changes a share by 10 to 60% of itself, and typically moves a centre by 0.1 eV, or by 0.3 for an early metal's d and 0.7 for a metal's p."}, "notes": ["Our DFT code projects the states on free atoms' orbitals, made orthogonal by Löwdin's method, and our own script averages over energy, so counts and shares are approximate.", "A shell's centre is the mean energy of the middle 80% of its filled states, over all its element's atoms, and its marks are the means around their 10% and 90% points. Its count includes its share of the bonds, so a formally empty shell has one too.", "Energies are from the valence-band top, and states are counted down to −12 eV, or −17 for K 3p, U 6d and S 3p. A shell may have gaps between its marks, so its centre is a mean and needn't be a level. Weight in a distant band can pull a mark far out, and the centre too.", "In reality the 5f states of U are much changed by spin–orbit coupling and by correlation, which are left out, so their figures are only a rough guide.", "The shares of the highest filled and the lowest empty state are means over any states that are degenerate with them. Those within 0.3 eV can differ, since a flatter band nearby can outweigh that state.", "The rest of the states lies in shells that aren't named, such as most elements' outer s, or in no orbital, as between the atoms. Most metals' empty p shells aren't projected on, so their neighbours' counts and shares take in part of that weight.", "The d shell of U is wide enough to take in part of the neighbours' states, so its weight in the filled states can be too high.", "The remaining notes are on the crystal's structure and ground state.", "A partly filled 5f shell has several states in r²SCAN, and a calculation can end in one that is up to 0.1 eV per atom above the lowest, with another gap and another ranking of the magnetic orders.", "The ground state's moments on uranium are the spins alone, without the orbital moments that spin–orbit coupling brings. The real moments on uranium, and their order, may be quite different, or they may vanish.", "r²SCAN puts the filled 5f levels of uranium too high and the empty ones too low, so the real gap may be much wider than r²SCAN's.", "With spin–orbit coupling a gap in r²SCAN+rVV10 is usually too narrow, so it needn't be nearer the real one than the gap without.", "r²SCAN+rVV10 can choose the wrong magnetic order, or give one to a crystal that really has none."], "values": {"filled_shells": {"K 3p": {"electrons_per_atom": 6.0, "centre_eV": -13.23, "lower_mark_eV": -13.5, "upper_mark_eV": -12.9}, "U 6d": {"electrons_per_atom": 2.6, "centre_eV": null, "lower_mark_eV": null, "upper_mark_eV": -1.6}, "U 5f": {"electrons_per_atom": 2.8, "centre_eV": -0.7, "lower_mark_eV": -1.4, "upper_mark_eV": 0.0}, "S 3p": {"electrons_per_atom": 4.9, "centre_eV": -1.38, "lower_mark_eV": -2.4, "upper_mark_eV": -0.5}}, "shares_within_0.3_eV_of_the_valence_band_top_percent": {"U 5f": 100}, "shares_within_0.3_eV_of_the_conduction_band_bottom_percent": {"U 5f": 78, "S 3p": 16, "U 6d": 1, "the rest": 6}, "shares_of_the_highest_filled_state_percent": {"U 5f": 100}, "shares_of_the_lowest_empty_state_percent": {"U 5f": 82, "S 3p": 12, "U 6d": 2, "the rest": 5}}, "structure": {"cell": {"a": 14.337, "b": 5.857, "c": 8.496, "beta": 109.28}, "sites": [["K", "2a", 0, 0, 0], ["K", "4i", 0.3031, 0, 0.1849], ["K", "4i", 0.3251, 0, 0.6546], ["U", "2c", 0, 0, 0.5], ["S", "2d", 0, 0.5, 0.5], ["S", "4i", 0.1324, 0, 0.3549], ["S", "4i", 0.14, 0, 0.7921]], "relaxed_in": "r²SCAN+rVV10", "starting_structure": "a calculated one from the Alexandria database"}, "ground_state": {"method": "r²SCAN+rVV10", "program": "our DFT code", "energy_above_hull_meV_per_atom": 42, "magnetic_order": "antiferromagnetic"}, "notes_on_the_results": {"notes": ["Part of U 6d lies far down, among the s bands, which pull its lower mark down to −11.2 eV, and can pull its centre too, which comes out at −3.64 eV, so neither is given as a value.", "The highest energy at which K 3p holds most of the states is −12.96 eV, and the next band begins 1.30 eV above that."]}, "run_times": {"this_property": ["Our DFT code, r²SCAN+rVV10 single point with density of states (22 atoms, 36 k-points, 336-point k-mesh for the density of states, spin-polarised): 3.9 min on 16 vCPUs (Intel Xeon)."]}}